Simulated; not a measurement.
{"formula": "ZnWO4", "space_group": "P2/c", "property": "core-level shift in X-ray photoemission", "of": {"line": "W 4f", "reference": "tungsten, in space group 229"}, "method": {"name": "r²SCAN without spin–orbit coupling, with a core electron taken out of one atom in a supercell of 48 atoms, and the valence electrons relaxed (ΔSCF). Our own script subtracts the reference crystal's result", "program": "VASP 6.6.1, with our DFT code and pydefect 0.10.1 for a charged supercell's images", "known_error": "In our tests on 16 lines of oxides with a gap, 11 shifts were 0.4 to 1.5 eV above the measured ones, by 1.1 on average, and the others, which were Ti's and those of the narrow-gap Bi₂O₂Se, were up to 0.8 below them."}, "notes": ["The hole leaves the supercell charged. The screening part includes a correction of +0.53 eV for its periodic images, with the electrons' permittivity of 4.6 to 5.3 that our DFT code gives in r²SCAN.", "Counted from the valence band's top, as the known error's measurements of such crystals are too, a shift tells as much of that top as of the atom's charge. Counted from the Fermi level, as most spectra are, the line would lie higher by up to that top's real distance from the conduction band. The top is r²SCAN's, whose error differs between kinds of state, so a small shift between two crystals with unlike tops may be the functional's.", "A positive shift is a higher binding energy than the reference's. The initial-state part is from the level's depth in the ground state, and the screening part is positive where the hole is screened less well than in the reference. Satellites, vibrations and surfaces are left out.", "The level's depth is from the crystal's own cell, and the screening part from two runs of the supercell with the same settings, with the hole and without. There the hole's atom is a species of its own, and the others may have softer PAW files.", "The reference was calculated at its measured structure.", "The remaining notes are on the crystal's structure and ground state.", "In a wide-gap oxide of Ti, V, Nb, Ta, Mo or W, the gap in r²SCAN is typically 0 to 15% below the measured edge of absorption, by our tests."], "caution": "The crystal's structure or ground state is in some doubt; see the notes after the results.", "values": {"binding_energy_from_the_valence_band_top_eV": 32.87, "binding_energy_shift_eV": 1.47, "initial_state_part_eV": 0.04, "screening_part_eV": 1.42, "counted_from": "the valence band's top", "reference_counted_from": "the Fermi level"}, "structure": {"cell": {"a": 4.675, "b": 5.725, "c": 4.912, "beta": 90.56}, "sites": [["Zn", "2e", 0, 0.1795, 0.25], ["W", "2f", 0.5, 0.683, 0.25], ["O", "4g", 0.2438, 0.124, 0.5969], ["O", "4g", 0.2832, 0.394, 0.0635]], "relaxed_in": "r²SCAN", "starting_structure": "a measured one from the Crystallography Open Database"}, "ground_state": {"method": "r²SCAN", "program": "our DFT code", "energy_above_hull_meV_per_atom": 0, "magnetic_order": "none"}, "notes_on_the_results": {"notes": ["The remaining notes are on the crystal's structure and ground state.", "Learned potentials relaxed some other structures of this formula and put them higher, and DFT didn't calculate them, so one may still be lower."]}, "run_times": {"this_property": ["Our DFT code, r²SCAN DFPT permittivity and Born charges with their ground state (12 atoms, 72 k-points, further k-points of its own for the field's response): 13 s on 4 vCPUs (Intel Xeon 6975P-C).", "pydefect, image-charge correction: 2 s on 4 vCPUs (AMD EPYC).", "Its runs, timed or not, include those on its reference."]}}